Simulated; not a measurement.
{"formula": "Ca2Au7Zn12", "space_group": "P-6", "property": "orbital make-up of the electronic states", "method": {"name": "r²SCAN, with Löwdin's projections of the states", "program": "our DFT code", "known_error": "In our tests on 61 crystals, our DFT code and VASP agreed within 0.05 eV on a centre and 1 point on a share nine times in ten, but another choice of orbitals often changes a share by 10 to 60% of itself, and typically moves a centre by 0.1 eV, or by 0.3 for an early metal's d and 0.7 for a metal's p."}, "notes": ["Our DFT code projects the states on free atoms' orbitals, made orthogonal by Löwdin's method, and our own script averages over energy, so counts and shares are approximate.", "A shell's centre is the mean energy of the middle 80% of its filled states, over all its element's atoms, and its marks are the means around their 10% and 90% points. Its count includes its share of the bonds, so a formally empty shell has one too.", "In our tests against measurement (in arXiv:1505.05245 and arXiv:2007.11150), r²SCAN put the d states of Zn and Cd 1.6 to 3.2 eV too high.", "Energies are from the Fermi level, and states are counted down to −12 eV, or −17 for Zn 3d. A shell may have gaps between its marks, so its centre is a mean and needn't be a level. Weight in a distant band can pull a mark far out, and the centre too.", "Densities of states are of both spins, and are converged to about 5%, except beside narrow peaks and in dips. Those at the Fermi level are averaged over about 0.1 eV, so beside a steep edge they take in its tail.", "The empty d shell of Ca is projected on for the shares, and not for the counts.", "The d shell of Ca is wide enough to take in part of the neighbours' states, so its weight at the Fermi level can be too high.", "These states are calculated without spin–orbit coupling, which would split Au 5d."], "caution": "Some of these results are doubtful; see the notes after them.", "structure": {"cell": {"a": 10.101, "c": 4.156}, "sites": [["Ca", "1a", 0, 0, 0], ["Ca", "1d", "1/3", "2/3", 0.5], ["Au", "1e", "2/3", "1/3", 0], ["Au", "3j", 0.0343, 0.4784, 0], ["Au", "3k", 0.2387, 0.231, 0.5], ["Zn", "3j", 0.1563, 0.7731, 0], ["Zn", "3j", 0.3722, 0.1916, 0], ["Zn", "3k", 0.0154, 0.2907, 0.5], ["Zn", "3k", 0.5474, 0.407, 0.5]], "relaxed_in": "r²SCAN", "starting_structure": "a guess, made by putting other elements into another crystal's structure, and relaxing or resizing it with learned potentials"}, "values": {"filled_shells": {"Au 5d": {"electrons_per_atom": 9.8, "centre_eV": -5.09, "lower_mark_eV": -7.0, "upper_mark_eV": -4.1}, "Zn 3d": {"electrons_per_atom": 10.0, "centre_eV": -7.59, "lower_mark_eV": -8.1, "upper_mark_eV": -6.7}}, "states_at_the_fermi_level_per_eV_per_atom": 0.34, "mean_states_per_eV_per_atom_in_ranges_from_the_fermi_level": {"−1.5 to 0 eV": 0.3, "−0.3 to 0 eV": 0.32, "0 to 0.3 eV": 0.28, "0 to 1.5 eV": 0.26}, "shares_at_the_fermi_level_percent": {"Ca 3d": 11, "Au 5d": 6, "Zn 3d": 1, "the rest": 82}, "states_at_the_fermi_level_per_eV_per_atom_of_its_element": {"Ca 3d": 0.41, "Au 5d": 0.058, "Zn 3d": 0.006}}, "ground_state": {"method": "r²SCAN", "program": "our DFT code", "energy_above_hull_meV_per_atom": 0, "magnetic_order": "none"}, "notes_on_the_results": {"notes": ["Within 1.5 eV of the Fermi level the density of states, per eV and atom and averaged over about 0.1 eV, is highest (0.37) at −0.55 eV. Within 1.5 eV of the Fermi level it is lowest (0.20) at +1.20 eV.", "The rest of the states lies in shells that aren't named, such as most elements' outer s, or in no orbital, as between the atoms. At the Fermi level it is so large that the named shells are a poor description. Most metals' empty p shells aren't projected on, so their neighbours' counts and shares take in part of that weight.", "The remaining notes are on the crystal's structure and ground state.", "Learned potentials relaxed some other structures of this formula and put them higher, and DFT didn't calculate them, so one may still be lower."]}, "run_times": {"this_property": ["Our DFT code, r²SCAN single point with density of states, 2 runs (21 atoms, 144 k-points, 1,024-point k-mesh for the density of states): 2.6 min each on 16 vCPUs (Intel Xeon).", "Of these, the runs added for the analysis of the shells (methods run: r²SCAN) used 41 vCPU-minutes.", "Of these, the runs added for the analysis of the Fermi level (methods run: r²SCAN) used 41 vCPU-minutes.", "A calculation may also rest on runs that weren't added for it."]}}